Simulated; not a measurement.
{"formula": "Ba3B2Se6", "space_group": "C2/m", "property": "effective masses", "method": {"name": "r²SCAN+rVV10 without spin–orbit coupling or phonons, as the bare bands' conductivity masses, averaged over each edge's carriers at 300 K", "program": "The DFT code and BoltzTraP2 26.3.1", "known_error": "In our tests against HSE06 with spin–orbit coupling, r²SCAN's mean masses were 8% off for the electrons of 12 semiconductors and 13% off for the holes of nine, which were mostly too light."}, "notes": ["A carrier's mass is the harmonic mean over directions.", "The distance to the next band is the least at one k-point, among the states within 0.1 eV of the edge.", "Values are capped at 50 mₑ. A heavier mass is only rough, and the interpolation's noise can make it far too light.", "Coordinates of k are in the reciprocal axes of the conventional cell.", "The remaining notes are on the crystal's structure and ground state.", "The gap in r²SCAN+rVV10 is typically 20 to 30% too narrow, by our tests."], "caution": "Some of these results are doubtful; see the notes after them.", "structure": {"cell": {"a": 7.555, "b": 6.951, "c": 12.631, "beta": 101.15}, "sites": [["Ba", "2a", 0, 0, 0], ["Ba", "4i", 0.165, 0, 0.3529], ["B", "4i", 0.2558, 0, 0.7625], ["Se", "4i", 0.3099, 0, 0.6143], ["Se", "8j", 0.1976, 0.2396, 0.8264]], "relaxed_in": "r²SCAN+rVV10", "starting_structure": "a calculated one from the Alexandria database"}, "values": {"electron_mass_mₑ": 1.1, "electron_masses_by_direction_mₑ": {"at 2° from [101]": 0.76, "at 25° from a": 1.3, "along b": 1.6}, "electron_density_of_states_mass_mₑ": 2.1, "effective_density_of_conduction_states_at_300_K_per_cm3": 7.7e+19, "conduction_bottom_at": "near k = (0, 0.13, 0)", "distance_to_the_next_conduction_band_eV": 0.17, "hole_mass_mₑ": 0.56, "hole_masses_by_direction_mₑ": {"along a": 0.34, "along b": 0.42, "normal to the ab plane": "over 50"}, "hole_density_of_states_mass_mₑ": 1.1, "effective_density_of_valence_states_at_300_K_per_cm3": 2.9e+19, "valence_top_at": "zone-boundary point k = (1, 0, −0.5)", "distance_to_the_next_valence_band_eV": 0.11}, "ground_state": {"method": "r²SCAN+rVV10", "program": "dft", "energy_above_hull_meV_per_atom": 68, "magnetic_order": "none"}, "notes_on_the_results": {"notes": ["Holes, whose edge lies at the zone-boundary point k = (1, 0, −0.5): 0.34 mₑ along a, 0.42 along b and 190 normal to the ab plane, with a harmonic mean of 0.56. Their density-of-states mass, with all bands and valleys, is 1.11 mₑ. At the edge's own wavevector, the next band lies 0.18 eV lower. Among the states within 0.1 eV of the edge, that vertical distance falls to about 0.11 eV.", "HSE06 puts the conduction bottom near k = (0.27, 0, −0.57), so the electrons' masses may differ from these."]}, "run_times": {"this_property": ["r²SCAN+rVV10 single point with band energies, 6 runs (11 atoms, 30 k-points): from 9 s (bands at 53 k-points) to 41 s (bands at 320 k-points) on 16 vCPUs (AMD EPYC), summing to 2.5 min.", "r²SCAN+rVV10 single point with band energies (11 atoms, 30 k-points, bands at 1 k-point): 12 s on 4 vCPUs (AMD EPYC).", "BoltzTraP2, band interpolation and Boltzmann transport (11 atoms, 6 bands, 724 irreducible k-points): 43 s on 4 vCPUs (AMD EPYC).", "Together these used 43 vCPU-minutes."]}}